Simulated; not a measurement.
{"series": "on several surfaces: first AlMe₂(OiPr) monomer binds at X–H and loses Me as CH₄; and in this step the grafted group's OiPr loses an alkene", "what_changes": "the surface", "about": "These values are gathered from the members' own records, and the series may have further members that aren't given here. A pair of members is compared in the methods that have both. The methods disagree on it if two put it in opposite orders, each by more than any stated margin, and it's otherwise too close to tell if one is within that margin. Signs are counted likewise. A percentage is null where the mean size is within the margin. Agreement between methods doesn't show that they're right.", "quantities": [{"quantity": "the barrier from the lowest earlier minimum on the surface to the saddle, in eV", "methods_and_checks": ["Plane-wave PAW DFT on slabs in the DFT code, with no zero-point terms. A learned potential proposed the structures, r²SCAN+rVV10 converged them, and any other method is a single point on those. This sort of step hasn't been checked against measurements. Where 17 of our saddles' energies from the gas were set against experiments, mostly for small molecules on silicon and metals, r²SCAN+rVV10 was off by 0.38 eV on average (70% of their mean size), and too low in 16. On the same structures the error was 0.30 eV (55%) in rev-vdW-DF2, 0.28 eV (51%) in RPBE. RPBE has no dispersion term, so can put a state that dispersion binds, as it does a large adsorbed molecule, far too high. The methods' agreement is therefore also counted without it."], "members": [{"member": "hydroxylated α-Al₂O₃(0001), with 15.3 bridging OH per nm²", "r²SCAN+rVV10": 2.08, "HSE06-D3(BJ)": 2.16, "rev-vdW-DF2": 2.02, "RPBE": 2.18, "ωB97M-V": 2.2}, {"member": "α-cristobalite SiO₂(101) with 4.9 single silanols per nm²", "r²SCAN+rVV10": 1.99, "HSE06-D3(BJ)": 2.18, "rev-vdW-DF2": 1.87, "RPBE": 1.95, "ωB97M-V": 2.28}], "agreement": {"margin": 0.03, "all methods but RPBE": {"on_each_member's_sign": {"agree": 2, "disagree": 0}, "on_each_pair's_order": {"agree": 0, "disagree": 1}}, "all methods": {"on_each_member's_sign": {"agree": 2, "disagree": 0}, "on_each_pair's_order": {"agree": 0, "disagree": 1}}, "HSE06-D3(BJ) against r²SCAN+rVV10": {"on_each_member's_sign": {"agree": 2, "disagree": 0}, "on_each_pair's_order": {"agree": 0, "disagree": 0, "too_close_to_tell": 1}, "mean_difference": 0.135, "mean_absolute_difference_as_percent_of_the_mean_size": 6.6, "mean_absolute_difference_in_changes_between_members_as_percent_of_their_mean_size": 122.2}, "rev-vdW-DF2 against r²SCAN+rVV10": {"on_each_member's_sign": {"agree": 2, "disagree": 0}, "on_each_pair's_order": {"agree": 1, "disagree": 0}, "mean_difference": -0.09, "mean_absolute_difference_as_percent_of_the_mean_size": 4.4, "mean_absolute_difference_in_changes_between_members_as_percent_of_their_mean_size": 66.7}, "ωB97M-V against r²SCAN+rVV10": {"on_each_member's_sign": {"agree": 2, "disagree": 0}, "on_each_pair's_order": {"agree": 0, "disagree": 1}, "mean_difference": 0.205, "mean_absolute_difference_as_percent_of_the_mean_size": 10.1, "mean_absolute_difference_in_changes_between_members_as_percent_of_their_mean_size": 188.9}, "RPBE against r²SCAN+rVV10": {"on_each_member's_sign": {"agree": 2, "disagree": 0}, "on_each_pair's_order": {"agree": 1, "disagree": 0}, "mean_difference": 0.03, "mean_absolute_difference_as_percent_of_the_mean_size": 3.4, "mean_absolute_difference_in_changes_between_members_as_percent_of_their_mean_size": 155.6}}}, {"quantity": "the largest rise on the whole way from the reactants to the products, any desorption included, in eV", "methods_and_checks": ["Plane-wave PAW DFT on slabs in the DFT code, with no zero-point terms. A learned potential proposed the structures, r²SCAN+rVV10 converged them, and any other method is a single point on those. This sort of step hasn't been checked against measurements. Where 17 of our saddles' energies from the gas were set against experiments, mostly for small molecules on silicon and metals, r²SCAN+rVV10 was off by 0.38 eV on average (70% of their mean size), and too low in 16. On the same structures the error was 0.30 eV (55%) in rev-vdW-DF2, 0.28 eV (51%) in RPBE. RPBE has no dispersion term, so can put a state that dispersion binds, as it does a large adsorbed molecule, far too high. The methods' agreement is therefore also counted without it."], "members": [{"member": "hydroxylated α-Al₂O₃(0001), with 15.3 bridging OH per nm²", "r²SCAN+rVV10": 2.08, "HSE06-D3(BJ)": 2.16, "rev-vdW-DF2": 2.02, "RPBE": 2.18, "ωB97M-V": 2.2}, {"member": "α-cristobalite SiO₂(101) with 4.9 single silanols per nm²", "r²SCAN+rVV10": 1.99, "HSE06-D3(BJ)": 2.18, "rev-vdW-DF2": 1.87, "RPBE": 1.95, "ωB97M-V": 2.28}], "agreement": {"margin": 0.03, "all methods but RPBE": {"on_each_member's_sign": {"agree": 2, "disagree": 0}, "on_each_pair's_order": {"agree": 0, "disagree": 1}}, "all methods": {"on_each_member's_sign": {"agree": 2, "disagree": 0}, "on_each_pair's_order": {"agree": 0, "disagree": 1}}, "HSE06-D3(BJ) against r²SCAN+rVV10": {"on_each_member's_sign": {"agree": 2, "disagree": 0}, "on_each_pair's_order": {"agree": 0, "disagree": 0, "too_close_to_tell": 1}, "mean_difference": 0.135, "mean_absolute_difference_as_percent_of_the_mean_size": 6.6, "mean_absolute_difference_in_changes_between_members_as_percent_of_their_mean_size": 122.2}, "rev-vdW-DF2 against r²SCAN+rVV10": {"on_each_member's_sign": {"agree": 2, "disagree": 0}, "on_each_pair's_order": {"agree": 1, "disagree": 0}, "mean_difference": -0.09, "mean_absolute_difference_as_percent_of_the_mean_size": 4.4, "mean_absolute_difference_in_changes_between_members_as_percent_of_their_mean_size": 66.7}, "ωB97M-V against r²SCAN+rVV10": {"on_each_member's_sign": {"agree": 2, "disagree": 0}, "on_each_pair's_order": {"agree": 0, "disagree": 1}, "mean_difference": 0.205, "mean_absolute_difference_as_percent_of_the_mean_size": 10.1, "mean_absolute_difference_in_changes_between_members_as_percent_of_their_mean_size": 188.9}, "RPBE against r²SCAN+rVV10": {"on_each_member's_sign": {"agree": 2, "disagree": 0}, "on_each_pair's_order": {"agree": 1, "disagree": 0}, "mean_difference": 0.03, "mean_absolute_difference_as_percent_of_the_mean_size": 3.4, "mean_absolute_difference_in_changes_between_members_as_percent_of_their_mean_size": 155.6}}}, {"quantity": "the reaction energy, in eV", "methods_and_checks": ["Plane-wave PAW DFT on slabs in the DFT code, with no zero-point terms. A learned potential proposed the structures, r²SCAN+rVV10 converged them, and any other method is a single point on those. This sort of step hasn't been checked against measurements. Where 17 of our saddles' energies from the gas were set against experiments, mostly for small molecules on silicon and metals, r²SCAN+rVV10 was off by 0.38 eV on average (70% of their mean size), and too low in 16. On the same structures the error was 0.30 eV (55%) in rev-vdW-DF2, 0.28 eV (51%) in RPBE. RPBE has no dispersion term, so can put a state that dispersion binds, as it does a large adsorbed molecule, far too high. The methods' agreement is therefore also counted without it."], "members": [{"member": "hydroxylated α-Al₂O₃(0001), with 15.3 bridging OH per nm²", "r²SCAN+rVV10": 0.89, "HSE06-D3(BJ)": 0.94, "rev-vdW-DF2": 0.8, "RPBE": 0.22, "ωB97M-V": 0.84}, {"member": "α-cristobalite SiO₂(101) with 4.9 single silanols per nm²", "r²SCAN+rVV10": 0.94, "HSE06-D3(BJ)": 0.96, "rev-vdW-DF2": 0.84, "RPBE": 0.25, "ωB97M-V": 0.89}], "agreement": {"margin": 0.03, "all methods but RPBE": {"on_each_member's_sign": {"agree": 2, "disagree": 0}, "on_each_pair's_order": {"agree": 0, "disagree": 0, "too_close_to_tell": 1}}, "all methods": {"on_each_member's_sign": {"agree": 2, "disagree": 0}, "on_each_pair's_order": {"agree": 0, "disagree": 0, "too_close_to_tell": 1}}, "HSE06-D3(BJ) against r²SCAN+rVV10": {"on_each_member's_sign": {"agree": 2, "disagree": 0}, "on_each_pair's_order": {"agree": 0, "disagree": 0, "too_close_to_tell": 1}, "mean_difference": 0.035, "mean_absolute_difference_as_percent_of_the_mean_size": 3.8, "mean_absolute_difference_in_changes_between_members_as_percent_of_their_mean_size": 60.0}, "rev-vdW-DF2 against r²SCAN+rVV10": {"on_each_member's_sign": {"agree": 2, "disagree": 0}, "on_each_pair's_order": {"agree": 1, "disagree": 0}, "mean_difference": -0.095, "mean_absolute_difference_as_percent_of_the_mean_size": 10.4, "mean_absolute_difference_in_changes_between_members_as_percent_of_their_mean_size": 20.0}, "ωB97M-V against r²SCAN+rVV10": {"on_each_member's_sign": {"agree": 2, "disagree": 0}, "on_each_pair's_order": {"agree": 1, "disagree": 0}, "mean_difference": -0.05, "mean_absolute_difference_as_percent_of_the_mean_size": 5.5, "mean_absolute_difference_in_changes_between_members_as_percent_of_their_mean_size": 0.0}, "RPBE against r²SCAN+rVV10": {"on_each_member's_sign": {"agree": 2, "disagree": 0}, "on_each_pair's_order": {"agree": 0, "disagree": 0, "too_close_to_tell": 1}, "mean_difference": -0.68, "mean_absolute_difference_as_percent_of_the_mean_size": 74.3, "mean_absolute_difference_in_changes_between_members_as_percent_of_their_mean_size": 40.0}}}]}